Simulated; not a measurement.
{"formula": "Mg4Au5Ga", "space_group": "P4/mmm", "property": "orbital make-up of the electronic states", "method": {"name": "r²SCAN, with Löwdin's projections of the states", "program": "our DFT code", "known_error": "In our tests on 61 crystals, our DFT code and VASP agreed within 0.05 eV on a centre and 1 point on a share nine times in ten, but another choice of orbitals often changes a share by 10 to 60% of itself, and typically moves a centre by 0.1 eV, or by 0.3 for an early metal's d and 0.7 for a metal's p."}, "notes": ["Our DFT code projects the states on free atoms' orbitals, made orthogonal by Löwdin's method, and our own script averages over energy, so counts and shares are approximate.", "A shell's centre is the mean energy of the middle 80% of its filled states, over all its element's atoms, and its marks are the means around their 10% and 90% points. Its count includes its share of the bonds, so a formally empty shell has one too.", "Energies are from the Fermi level, and states are counted down to −12 eV, or −17 for Ga 4s and Ga 4p. A shell may have gaps between its marks, so its centre is a mean and needn't be a level. Weight in a distant band can pull a mark far out, and the centre too.", "Densities of states are of both spins, and are converged to about 5%, except beside narrow peaks and in dips. Those at the Fermi level are averaged over about 0.1 eV, so beside a steep edge they take in its tail.", "These states are calculated without spin–orbit coupling, which would split Au 5d."], "caution": "Some of these results are doubtful; see the notes after them.", "structure": {"cell": {"a": 3.312, "c": 15.879}, "sites": [["Mg", "2g", 0, 0, 0.1012], ["Mg", "2g", 0, 0, 0.3026], ["Au", "1c", 0.5, 0.5, 0], ["Au", "2h", 0.5, 0.5, 0.2021], ["Au", "2h", 0.5, 0.5, 0.4018], ["Ga", "1b", 0, 0, 0.5]], "relaxed_in": "r²SCAN", "starting_structure": "a calculated one from the Alexandria database"}, "values": {"filled_shells": {"Au 5d": {"electrons_per_atom": 9.8, "centre_eV": -5.08, "lower_mark_eV": -6.2, "upper_mark_eV": -3.8}, "Ga 4s": {"electrons_per_atom": 1.5, "centre_eV": -5.98, "lower_mark_eV": -9.8, "upper_mark_eV": -0.8}, "Ga 4p": {"electrons_per_atom": 2.4, "centre_eV": -4.28, "lower_mark_eV": -8.2, "upper_mark_eV": -0.7}}, "states_at_the_fermi_level_per_eV_per_atom": 0.28, "mean_states_per_eV_per_atom_in_ranges_from_the_fermi_level": {"−1.5 to 0 eV": 0.28, "−0.3 to 0 eV": 0.28, "0 to 0.3 eV": 0.28, "0 to 1.5 eV": 0.27}, "shares_at_the_fermi_level_percent": {"Ga 4p": 13, "Au 5d": 10, "Ga 4s": 6, "the rest": 70}, "states_at_the_fermi_level_per_eV_per_atom_of_its_element": {"Au 5d": 0.059, "Ga 4s": 0.17, "Ga 4p": 0.38}}, "ground_state": {"method": "r²SCAN", "program": "our DFT code", "energy_above_hull_meV_per_atom": 38, "magnetic_order": "none"}, "notes_on_the_results": {"notes": ["Within 1.5 eV of the Fermi level the density of states, per eV and atom and averaged over about 0.1 eV, is highest (0.30) at −0.50 eV. Within 1.5 eV of the Fermi level it is lowest (0.23) at +0.45 eV.", "The rest of the states lies in shells that aren't named, such as most elements' outer s, or in no orbital, as between the atoms. At the Fermi level it is so large that the named shells are a poor description. Most metals' empty p shells aren't projected on, so their neighbours' counts and shares take in part of that weight."]}, "run_times": {"this_property": ["Our DFT code, r²SCAN single point with density of states (10 atoms, 363 k-points, 2,000-point k-mesh for the density of states): 15 s on 16 vCPUs (AMD EPYC)."]}}